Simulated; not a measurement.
{"formula": "K6P6O18·3H2O", "space_group": "P2_1/m", "property": "Bader charges", "method": {"name": "r²SCAN, with Bader's analysis of the density", "program": "our DFT code", "known_error": "In our tests on over 100 crystals, our DFT code's and VASP's mean charges of an element differed by 0.01 e in the median, and by about 0.3 e at most, in perchlorates, where our DFT code's match a calculation with all the electrons."}, "notes": ["Sites are numbered by element in the order of the structure's list, and are given only where an element's atoms differ by 0.05 e or more.", "A Bader charge is not an oxidation state: in a salt it's usually smaller, and in an alloy it also counts how the atoms share the space.", "Our own script averages the atoms' charges, and gives any maximum of the density on a bond between two like atoms of a non-metal or metalloid to those atoms.", "The remaining notes are on the crystal's structure and ground state.", "The gap in r²SCAN is typically 20 to 30% too narrow, by our tests."], "values": {"mean_charges_e": {"K": 0.89, "H": 0.61, "P": 3.85, "O": -1.53}, "charges_of_unlike_sites_e": {"O1": -1.23, "O2": -1.61, "O3": -1.62, "O4": -1.26, "O5": -1.55, "O6": -1.56, "O7": -1.56, "O8": -1.61, "O9": -1.56, "O10": -1.56, "O11": -1.56, "O12": -1.61}, "mean_basin_volumes_Å3": {"K": 19.6, "H": 2.0, "P": 3.0, "O": 17.4}}, "structure": {"cell": {"a": 6.79, "b": 17.416, "c": 9.181, "beta": 107.42}, "sites": [["K", "2e", 0.1396, 0.25, 0.343], ["K", "2e", 0.7696, 0.25, 0.9411], ["K", "4f", 0.1273, 0.0848, 0.6627], ["K", "4f", 0.2674, 0.5469, 0.0958], ["H", "2e", -0.0001, 0.25, 0.6773], ["H", "2e", 0.2384, 0.25, 0.7223], ["H", "4f", 0.046, 0.0742, 0.2559], ["H", "4f", 0.2506, 0.0627, 0.3819], ["P", "4f", 0.3002, 0.1647, 0.0126], ["P", "4f", 0.3343, 0.614, 0.7586], ["P", "4f", 0.3875, 0.6634, 0.4615], ["O", "2e", 0.115, 0.25, 0.6352], ["O", "2e", 0.2024, 0.25, 0.0175], ["O", "2e", 0.5869, 0.25, 0.4729], ["O", "4f", 0.1314, 0.0343, 0.3185], ["O", "4f", 0.1285, 0.1094, 0.9942], ["O", "4f", 0.1689, 0.6526, 0.8083], ["O", "4f", 0.2351, 0.6604, 0.3072], ["O", "4f", 0.2768, 0.6244, 0.5761], ["O", "4f", 0.3768, 0.5318, 0.7998], ["O", "4f", 0.4011, 0.1315, 0.5106], ["O", "4f", 0.4234, 0.1629, 0.9032], ["O", "4f", 0.4531, 0.1624, 0.1863]], "relaxed_in": "r²SCAN", "starting_structure": "a calculated one from the Materials Project"}, "ground_state": {"method": "r²SCAN", "program": "our DFT code", "energy_above_hull_meV_per_atom": 35, "magnetic_order": "none"}, "run_times": {"this_property": ["Our DFT code, r²SCAN single point with Bader charges (78 atoms, 40 k-points): 73 s on 16 vCPUs (Intel Xeon)."]}}